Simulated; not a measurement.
{"formula": "ScZn3", "space_group": "Cmcm", "property": "relaxed structure and formation energy", "method": {"name": "r²SCAN", "program": "dft", "known_error": "On alloys and other crystals with few anions or none in our tests, it missed measured formation enthalpies by 0.05 eV per atom and volumes by 1.5% on average. Its competing phases and elements may have used any of our builds. Put on one zero, their energies agreed within 0.13 meV per atom in nine of ten, but about one magnetic run in fifty ended in another state."}, "notes": ["A learned potential took the relaxation's first steps, and DFT finished it. No distortion of lower symmetry was looked for, except any that an order of spins or orbitals brings, so the crystal may be unstable against one.", "The hull is built from a list of measured and predicted phases of these elements, in the same method. Most of those were relaxed by a learned potential and then loosely by DFT, which in a few left the potential's cell as it was.", "In our tests the cohesive energies of 22 transition metals missed by 0.4 eV per atom on average, and a compound carries its elements' errors in proportion.", "The states at the Fermi level are averaged over about 0.1 eV.", "A label such as Zn1 counts that element's sites, in the structure's order.", "The formation energy is relative to hcp Sc (ferromagnetic in r²SCAN, unlike the real metal; the moments lower that metal by about 40 meV per Sc atom) and hcp Zn."], "values": {"formation_energy_eV_per_atom": -0.331, "energy_above_hull_meV_per_atom": 28, "cohesive_energy_eV_per_atom": 2.44, "band_gap_eV": 0.0, "states_at_fermi_level_per_eV_per_atom": 0.41, "unenhanced_sommerfeld_coefficient_mJ_per_K2_per_mol_of_atoms": 0.97, "density_g_per_cm3": 6.2, "volume_Å3_per_atom": 16.15, "magnetic_order": "none", "dimensions_of_bonding": 3, "is_polar": false, "nearest_neighbours_Å": {"Zn–Zn": 2.62, "Sc–Zn": 2.82}, "neighbours": {"Sc": "12 Zn at 2.82 to 3.14 Å and 2 Sc at 3.45 Å", "Zn1": "8 Zn (4 at 2.62, 2 at 2.85 and 2 at 2.94 Å) and 4 Sc (2 at 2.82 and 2 at 3.14 Å) [distorted anticuboctahedron]", "Zn2": "7 Zn at 2.62 to 2.94 Å and 4 Sc (2 at 2.84, 1 at 2.87 and 1 at 2.92 Å)"}, "lowest_mixture_of_other_formulas": [{"formula": "Sc2Zn7", "space_group": "Cmcm", "share_of_atoms": 0.75, "formation_energy_eV_per_atom": -0.327, "structure_is_by_analogy": true}, {"formula": "ScZn2", "space_group": "P6/mmm", "share_of_atoms": 0.25, "formation_energy_eV_per_atom": -0.407, "structure_is_by_analogy": true}], "energy_above_that_mixture_meV_per_atom": 16}, "structure": {"cell": {"a": 6.256, "b": 9.678, "c": 4.269}, "sites": [["Sc", "4c", 0, 0.1398, 0.25], ["Zn", "4c", 0, 0.6705, 0.25], ["Zn", "8g", 0.2105, 0.4095, 0.25]], "relaxed_in": "r²SCAN", "before_relaxation": {"source": "a calculated one from the Open Quantum Materials Database", "space_group": "Cmcm", "cell": {"a": 6.349, "b": 9.599, "c": 4.272}, "sites": [["Sc", "4c", 0, 0.1366, 0.25], ["Zn", "4c", 0, 0.6729, 0.25], ["Zn", "8g", 0.2113, 0.4069, 0.25]]}}, "notes_on_the_results": {"notes": ["The crystal lies 28 meV per atom above another structure of this formula, one built by analogy with a form of LuZn₃, in space group Pnma. That structure has a formation energy of −0.359 eV per atom and 16.2 Å³ per atom, and is listed with 16 atoms in its primitive cell. On its own mesh of k-points, that structure's gap is zero in r²SCAN.", "No lower state came from starting with parallel or opposed spins."]}, "run_times": {"relaxation_and_ground_state": ["The learned potential PET-MAD, first guess at the structure, which DFT may not use (8 atoms): 10 s on 4 vCPUs (AMD EPYC).", "r²SCAN single point, 8 runs (8 atoms): from 8 s (252 k-points, light settings) to 19 s (252 k-points, spin-polarised, light settings) on 4 vCPUs (AMD EPYC), summing to 99 s.", "r²SCAN single point, 4 runs (16 atoms, spin-polarised, light settings): from 7 s to 12 s (both of those: 126 k-points) on 16 vCPUs (AMD EPYC), summing to 37 s.", "r²SCAN relaxation, 2 runs (8 atoms): 10 s (300 k-points, 6 steps) and 10 s (672 k-points, 5 steps) on 16 vCPUs (AMD EPYC).", "r²SCAN single point with band energies (8 atoms, 336 k-points, bands at 297 k-points): 12 s on 16 vCPUs (AMD EPYC).", "Together these used 26 vCPU-minutes."]}}